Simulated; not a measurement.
{"formula": "GeTe", "space_group": "R3m", "property": "a dopant's or impurity's charge states, levels and formation energy", "of": {"defect": "B on Te's site"}, "series": ["Guests on Te's site in GeTe (R3m)", "B on Te's site in different crystals"], "results": {"r²SCAN+rVV10": {"method": {"name": "r²SCAN+rVV10 supercell at one k-point, searched from several starting structures in PBEsol, corrected for its size, and set against HSE06's band edges, with the energies of the states that are stable or nearly so from a larger supercell of 100 atoms at four k-points", "program": "VASP 6.6.1 for the supercells and the alignment of the band edges, and our DFT code for the host's permittivities, gap in HSE06 and competing phases, with our own scripts for the search, the relaxations and the size correction", "known_error": "As it's run here, against 16 measured levels of s and p elements on a site (12 in Si or Ge), this method was 0.09 eV off on average, or 7% of the gap (34% at worst), where guessing mid-gap is 31% off. That passed our mark. It gave no value for 2 more. For impurities of all sorts it missed our pass mark in Ge, since it lacked over a fifth of the levels and it often mistook the change from one guest to another: 29 levels were 24% of the gap off on average, and mostly too high. The tests of the method as it's run here weren't blind: the calculation, and our rules for which values count, were refined after results on those cases had been seen, though nothing was fitted to them. Formation energies were checked only for 8 interstitial 3d metals in Si, and were 0.43 eV (16%) from measured ones on average, and mostly too low.", "formation_energies": "They are VASP's, all raised by 0.02 eV, which is our DFT code's difference from it on single points at a charge of −3, each with its own elements. That is because VASP's PAW files here are lighter."}, "values": {"host_band_gap_in_HSE06_eV": 0.72, "stable_charges": [0, -1, -2, -3], "transition_levels": [{"charges": "0/-1", "rests_on": "a hydrogen-like model with r²SCAN's band mass", "above_valence_band_eV": 0.0, "below_conduction_band_eV": 0.72, "kind": "shallow acceptor"}, {"charges": "-1/-2", "rests_on": "a hydrogen-like model with r²SCAN's band mass", "above_valence_band_eV": 0.0, "below_conduction_band_eV": 0.72, "kind": "shallow acceptor"}, {"charges": "-2/-3", "rests_on": "a hydrogen-like model with r²SCAN's band mass", "above_valence_band_eV": 0.01, "below_conduction_band_eV": 0.71, "kind": "shallow acceptor"}], "formation_energy_with_fermi_level_at_valence_band_top_eV": {"0": 3.21, "-1": 3.21, "-2": 3.22, "-3": 3.23}, "formation_energy_with_fermi_level_in_mid_gap_eV": 2.15, "growth_for_these_energies": {"favours_the_defect": "most", "chemical_potentials_from_elements_at_0_K_eV": {"B": -0.02, "Te": -0.08}, "in_equilibrium_with": ["elemental Ge", "solid GeB₃ (structure by analogy)"]}}, "bader_charges": {"method": "Bader's partition of r²SCAN+rVV10's density in our DFT code, on VASP's structures and spins, in units of e. They are usually much smaller than formal charges.", "by_the_cell's_charge": {"−3": {"guest": -0.81, "atom_that_it_replaces": -0.39, "nearest_neighbours": [{"element": "Ge", "count": 5, "mean_charge": 0.32, "in_the_perfect_crystal": 0.39}]}}}, "second_code": {"method": "Our DFT code repeated the stable states in r²SCAN+rVV10 as single points on VASP's structures and spins, with its own PAW files and its own energies of the elements. It then searched each for a lower electronic state, with the spin free and the atoms held. The structures, the band edges, any change in a larger supercell and any hydrogen-like estimate are taken from the first calculation, so those aren't checked.", "formation_energy_from_the_elements_in_mid_gap": {"VASP_eV": 2.19, "dft_eV": 2.21, "difference_as_percent": 0.9}, "search_by_charge": {"−3": "It found no state more than 0.05 eV lower."}}}, "HSE06": {"method": {"name": "HSE06 supercell at one k-point, with the atoms relaxed from where r²SCAN+rVV10 left them after a search in PBEsol, and corrected for its size, with r²SCAN+rVV10's changes of energy in a larger supercell of 100 atoms at four k-points", "program": "Our DFT code, after the semilocal runs in VASP 6.6.1, with our own scripts for the search, the relaxations and the size correction", "known_error": "As it's run here, against 18 measured levels of s and p elements on a site (13 in Si or Ge), this method was 0.08 eV off on average, or 9% of the gap (36% at worst), and mostly too high, where guessing mid-gap is 32% off. That passed our mark. For impurities of all sorts it missed our pass mark in Ge, since it lacked over a fifth of the levels and it often mistook the change from one guest to another: 30 levels were 24% of the gap off on average, and mostly too high. The tests of the method as it's run here weren't blind: the calculation, and our rules for which values count, were refined after results on those cases had been seen, though nothing was fitted to them."}, "values": {"host_band_gap_eV": 0.72, "stable_charges": [0, -1, -2, -3], "transition_levels": [{"charges": "0/-1", "rests_on": "a hydrogen-like model with r²SCAN's band mass", "above_valence_band_eV": 0.0, "below_conduction_band_eV": 0.72, "kind": "shallow acceptor"}, {"charges": "-1/-2", "rests_on": "a hydrogen-like model with r²SCAN's band mass", "above_valence_band_eV": 0.0, "below_conduction_band_eV": 0.72, "kind": "shallow acceptor"}, {"charges": "-2/-3", "rests_on": "a hydrogen-like model with r²SCAN's band mass", "above_valence_band_eV": 0.0, "below_conduction_band_eV": 0.72, "kind": "shallow acceptor"}]}}, "DD-RSH-CAM": {"method": {"name": "DD-RSH-CAM supercell at one k-point, with the atoms relaxed from where r²SCAN+rVV10 left them after a search in PBEsol, and corrected for its size, with r²SCAN+rVV10's changes of energy in a larger supercell of 100 atoms at four k-points", "program": "Our DFT code, after the semilocal runs in VASP 6.6.1, with our own scripts for the search, the relaxations and the size correction", "known_error": "As it's run here, against 16 measured levels of s and p elements on a site (13 in Si or Ge), this method was 0.10 eV off on average, or 10% of the gap (42% at worst), and mostly too high, where guessing mid-gap is 31% off. That passed our mark. It gave no value for 2 more. For impurities of all sorts it missed our pass mark in Ge, since it lacked over a fifth of the levels and it often mistook the change from one guest to another: 30 levels were 23% of the gap off on average, and mostly too high. The tests of the method as it's run here weren't blind: the calculation, and our rules for which values count, were refined after results on those cases had been seen, though nothing was fitted to them."}, "values": {"host_band_gap_eV": 0.54, "stable_charges": [0, -1, -2, -3], "transition_levels": [{"charges": "0/-1", "rests_on": "a hydrogen-like model with r²SCAN's band mass", "above_valence_band_eV": 0.0, "below_conduction_band_eV": 0.54, "kind": "shallow acceptor"}, {"charges": "-1/-2", "rests_on": "a hydrogen-like model with r²SCAN's band mass", "above_valence_band_eV": 0.0, "below_conduction_band_eV": 0.54, "kind": "shallow acceptor"}, {"charges": "-2/-3", "rests_on": "a hydrogen-like model with r²SCAN's band mass", "above_valence_band_eV": 0.0, "below_conduction_band_eV": 0.54, "kind": "shallow acceptor"}]}}}, "agreement": "The functionals r²SCAN+rVV10, HSE06 and DD-RSH-CAM agree that this defect can turn negative (an acceptor level), and that it is stable at a charge of 0, −1, −2 and −3. A level counts here however deep it is, and needn't dope the crystal. Of the levels that can be compared, (−2/−3) differs most: r²SCAN+rVV10, HSE06 and DD-RSH-CAM make it shallow by the same hydrogen-like model, and differ by 1% of the gap. These results aren't independent: the hybrids start from r²SCAN+rVV10's structures and spins, or from each other's, and try no other charge, and r²SCAN+rVV10 takes HSE06's band edges.", "formation_energy_from_the_elements_in_mid_gap": {"about": "The guest comes from its element at 0 K, and any atom that it replaces returns to its own, so no compound limits their chemical potentials. The Fermi level is in the middle of HSE06's gap, and each method has its own lowest charge there. The elements have r²SCAN's structures and magnetic orders in each method, but for weak moments and moves worth under 0.05 eV, and any change that r²SCAN found in a larger supercell is added in each. Unless it's noted otherwise, the r²SCAN and rev-vdW-DF2 values are VASP's, shifted by our DFT code's difference from it on single points in r²SCAN. The HSE06 value comes from the same code and supercells as its levels, with no dispersion forces. The rev-vdW-DF2 value comes from single points in VASP on r²SCAN's structures and spins, at each charge within 0.5 eV of the lowest in r²SCAN. HSE06's and rev-vdW-DF2's formation energies haven't been checked against measurements.", "r²SCAN+rVV10": {"program": "VASP, shifted towards our DFT code", "charge": -3, "energy_eV": 2.21}, "HSE06": {"program": "our DFT code", "charge": -3, "energy_eV": 2.25, "by_charge_with_fermi_level_at_valence_band_top_eV": {"−3": 3.33}}, "rev-vdW-DF2": {"program": "VASP, shifted towards our DFT code", "charge": -3, "energy_eV": 2.03}, "agreement": {"on_the_sign": "they agree", "spread_eV": 0.22, "spread_as_percent_of_the_mean_size": 10}}, "explaining_quantities": {"about": "These are for the first supercell, and the charges that came out stable, except those whose energy is only an estimate. Each functional relaxes from the last one's structure, and stops once it's predicted to gain under 8 meV more (16 in r²SCAN, after its first step), so distances may be a few hundredths of an Å off its own minimum, or still the last one's. One k-point can split bonds that should be equal, by as much as 6% for a soft centre in a narrow gap, and so a splitting of that size doesn't show a real distortion. A guest's move off its site may be false too. Orbitals are Kohn–Sham ones at the supercell's one k-point, which misses the band edges, and count from that functional's own valence-band top with no correction for the cell's charge, so they aren't transition levels. The nearest atoms needn't all be bonded.", "host_band_edges_on_r²SCAN+rVV10's_structure_with_the_mean_potentials_aligned": {"r²SCAN+rVV10": {"valence_band_top_eV": 0.0, "conduction_band_bottom_eV": 0.52}, "HSE06": {"valence_band_top_eV": -0.11, "conduction_band_bottom_eV": 0.61}}, "host_static_permittivity_in_r²SCAN_principal_values": [39.2, 105.8, 105.8], "r²SCAN+rVV10": {"moments_and_shares": "within VASP's atomic spheres", "nearest_atoms_of_the_replaced_atom_Å": {"Ge": [2.81, 2.86, 2.86, 3.17, 3.18, 3.22]}, "by_charge": {"-3": {"nearest_atoms_Å": {"Ge": [2.24, 2.24, 2.25, 2.28, 2.36, 3.32]}, "guest_off_its_site_Å": 0.18, "largest_move_of_a_host_atom_Å": 0.91, "the_cell's_moment_μB": 0, "highest_filled_orbital": {"eV": -0.31, "percent_on_the_guest": 2}, "lowest_empty_orbital": {"eV": 0.77, "percent_on_the_guest": 1}}}}, "HSE06": {"moments_and_shares": "Hirshfeld's and Voronoi's, in our DFT code", "nearest_atoms_of_the_replaced_atom_Å": {"Ge": [2.8, 2.85, 2.85, 3.18, 3.18, 3.23]}, "by_charge": {"-3": {"nearest_atoms_Å": {"Ge": [2.24, 2.24, 2.24, 2.28, 2.36, 3.33]}, "guest_off_its_site_Å": 0.18, "largest_move_of_a_host_atom_Å": 0.91, "the_cell's_moment_μB": 0, "highest_filled_orbital": {"eV": -0.38, "percent_on_the_guest": 2}, "lowest_empty_orbital": {"eV": 1.03, "percent_on_the_guest": 2}}}}, "DD-RSH-CAM": {"moments_and_shares": "Hirshfeld's and Voronoi's, in our DFT code", "nearest_atoms_of_the_replaced_atom_Å": {"Ge": [2.82, 2.86, 2.87, 3.17, 3.17, 3.21]}, "by_charge": {"-3": {"nearest_atoms_Å": {"Ge": [2.23, 2.25, 2.25, 2.29, 2.36, 3.31]}, "guest_off_its_site_Å": 0.18, "largest_move_of_a_host_atom_Å": 0.91, "the_cell's_moment_μB": 0, "highest_filled_orbital": {"eV": -0.37, "percent_on_the_guest": 2}, "lowest_empty_orbital": {"eV": 0.8, "percent_on_the_guest": 3}}}}}, "structure": {"host": {"relaxed_in": "r²SCAN+rVV10", "relaxed_by": "our DFT code", "cell": {"a": 4.171, "c": 10.808}, "sites": [["Ge", "3a", 0, 0, 0], ["Te", "3a", 0, 0, 0.4678]], "starting_structure": "a calculated one from the Materials Project"}, "defect_in_r²SCAN+rVV10": {"supercell_vectors_Å": [[0.0, 0.0, -10.808], [10.428, 6.021, -3.603], [0.0, -12.042, -3.603]], "the_16_nearest_atoms_from_the_guest_by_charge_Å": {"-3": [["Ge", 1.6, 1.06, -1.16], ["Ge", -0.03, -1.87, -1.23], ["Ge", -1.52, -0.69, 1.5], ["Ge", -1.66, 1.06, -1.15], ["Ge", 1.58, -0.74, 1.6], ["Ge", -0.02, 2.59, 2.09], ["Te", -2.1, -3.42, 0.05], ["Te", 2.11, -3.44, 0.02], ["Te", 4.11, 0.14, 0.05], ["Te", -4.12, 0.13, 0.06], ["Te", -0.02, -2.23, 3.54], ["Te", 2.05, 3.74, 0.03], ["Te", -2.05, 3.75, 0.01], ["Te", -2.05, -1.01, -3.62], ["Te", 2.08, -1.02, -3.62], ["Te", -2.07, 1.38, 3.54]]}}}, "notes": {"on all the methods": ["Charges from +1 to −3 were calculated, in a supercell of 50 atoms whose images lie 10.8 Å apart. There, at one mean-value k-point, away from Γ, VASP relaxed 71 defect structures with PBEsol, and then, with r²SCAN+rVV10, the best at each charge that the defect held. A relaxation stops, often at its first step in the second functional, once it is predicted to gain under 4 meV more in the first or 8 meV in the second (16 after its first step), and that gain is counted. One that runs out of steps may have up to 50 meV left. The size correction (after Kumagai and Oba) uses a static permittivity of 39 to 106 by axis. Of the structures in PBEsol, 28 began from random distortions, at charges of −1, −2 and −3, and ten of these came to no usable end. Where PBEsol left other forms near the best there, the lowest few were relaxed in r²SCAN+rVV10 too. Last, eight in PBEsol began from the best structure of a nearby charge. That stage, with its finds carried to nearby charges, lowered the first supercell's own state by 0.24 eV at −2 and 0.06 eV at −3.", "Only the nearest neighbours are listed, so longer bonds may be left out.", "Every value leaves out spin–orbit coupling, which in r²SCAN+rVV10 narrows the host's gap by 0.10 eV (20%).", "The host was relaxed with its symmetry kept. On a coarser k-mesh that both codes took, VASP's gap with the supercell's PAW files differs from our DFT code's in HSE06 by −0.020 eV (−2.7%), and in DD-RSH-CAM by +0.030 eV (+5.5%).", "DD-RSH-CAM's share of exact exchange comes from the electronic permittivity in r²SCAN, and wasn't made self-consistent. Fitted to the screening in the random-phase approximation on r²SCAN's bands, its inverse range is 1.21 Å⁻¹.", "The search can still miss a lower structure. In 91 settled defects of a random sample, twelve further random starting structures at each charge that they held lowered the least energy at some Fermi level by over 0.1 eV in 11, in r²SCAN's first supercell. The median of those falls was 0.4 eV (17% of the gap), and the largest 1.9 eV. Counting unstable charges too, 27 of 424 states fell by over 0.1 eV. This record's values include no such further random structures.", "At a charge of −2 and −3, the stage with random starts replaced the search's earlier state, for a gain of under 0.5 eV. That earlier state didn't go on to any larger supercell or hybrid, where it could be the lower. ", "To scale any error here, 0.1 eV is 14% of this crystal's gap in HSE06. The tests and other runs of ours that the methods' notes cite mostly used earlier builds of the programs."], "on r²SCAN+rVV10": ["Aligned by the mean electrostatic potential, HSE06's valence-band top lies 0.11 eV below r²SCAN+rVV10's, and its conduction-band bottom 0.09 eV above r²SCAN+rVV10's, whose gap is 0.52 eV with the supercell's settings. Unless it is said below, a deep level stays put while those edges move, so its depth changes by that edge's shift.", "With r²SCAN+rVV10, VASP also relaxed the states that are stable or nearly so in a larger supercell, of 100 atoms whose images lie 14.0 Å apart, and corrected them likewise. That changed their energies by −0.15 eV at −1, −0.22 eV at −2 and −0.08 eV at −3. In that cell they and the perfect crystal were last relaxed with four k-points in place of one, which by itself changed their energies by up to 0.09 eV, except that a state with a trapped or a widely spread carrier kept one, and takes that change from a state without it. One k-point had distorted the perfect crystal there, by 0.05 Å (root mean square), which the four undid. The first supercell keeps such a distortion, of 0.03 Å in r²SCAN+rVV10, so its structures are less sure. The results include those changes, while the structures are the first cell's. Any other charge takes the change of the nearest one that was repeated. Counting from the valence-band top, the first cell alone gave (0/−1) shallow, under 0.01 eV from the valence-band top by a hydrogen-like model; (−1/−2) shallow, under 0.01 eV from the valence-band top by a hydrogen-like model; (−2/−3) shallow, under 0.01 eV from the valence-band top by a hydrogen-like model.", "The level (0/−1) is shallow: no deeper state of its hole was found by a search that began in PBEsol, and a hydrogen-like model with a calculated band mass of 0.18 free-electron masses binds it by under 0.01 eV. The level (−1/−2) is shallow: no deeper state of its hole was found by a search that began in PBEsol, and a hydrogen-like model with a calculated band mass of 0.18 free-electron masses binds it by under 0.01 eV. The level (−2/−3) is shallow: no deeper state of its hole was found by a search that began in PBEsol, and a hydrogen-like model with a calculated band mass of 0.18 free-electron masses binds it by under 0.01 eV.", "At a charge of −3, it has 6 Ge at 2.24 to 3.32 Å, where Te had 6 Ge at 2.81 to 3.23 Å, and 2 Ge atoms have moved 0.7 to 0.9 Å towards the defect's site.", "At a charge of −1 it or the atoms near it can rearrange, but the best such structure that was found misses being stable by 0.31 eV where it comes nearest: it has 5 Ge at 2.23 to 2.33 Å, where Te had 6 Ge at 2.81 to 3.23 Å (of which 1 Ge is now 4.12 Å away), and lies 0.9 Å off the site, and 4 Ge atoms have moved 0.8 Å towards the defect's site.", "With the Fermi level at the valence-band top, the formation energy is 3.93 eV at a charge of +1. By these runs that charge is never stable, and in a larger cell the defect may not keep it.", "The chemical potentials rest on energies at 0 K in r²SCAN+rVV10, by our DFT code, of the elements, the host and any competing phases, each relaxed within its symmetry and searched for lower magnetic states in small cells. Those phases were picked from lists of known and predicted crystals by earlier calculations and learned potentials' estimates, so one may have been missed. Unmeasured cells that seem to be only the host with a little of the guest weren't counted.", "The potentials depend on a compound of which our lists have no measured structure. If it isn't really so stable, the defect would usually cost less."], "on HSE06": ["Our DFT code then relaxed the perfect cell and seven of the defect's structures in HSE06, on the same lattice but without dispersion forces. The perfect cell's atoms moved by up to 0.01 Å, which gained 0.01 eV, and the defect's structures were given the same moves beforehand. The valence-band top and the gap of 0.72 eV are HSE06's by our DFT code for the crystal's own cell, whose atoms were relaxed likewise, but on a k-mesh and with its symmetry kept. That hardly changed the gap.", "At each structure's end our DFT code searched for a lower electronic state, with the net spin free. The atoms were held in that search, so it can miss a state that is lower only once they have moved. For the states that count it found none more than 0.03 eV lower.", "With r²SCAN+rVV10, VASP also relaxed the states that are stable or nearly so in a larger supercell, of 100 atoms whose images lie 14.0 Å apart, and corrected them likewise. That changed their energies by −0.15 eV at −1, −0.22 eV at −2 and −0.08 eV at −3. In that cell they and the perfect crystal were last relaxed with four k-points in place of one, which by itself changed their energies by up to 0.09 eV, except that a state with a trapped or a widely spread carrier kept one, and takes that change from a state without it. One k-point had distorted the perfect crystal there, by 0.05 Å (root mean square), which the four undid. The first supercell keeps such a distortion, of 0.03 Å in r²SCAN+rVV10, so its structures are less sure. HSE06 wasn't run in that cell, and its energies at those charges are given the same changes. Any other charge takes the change of the nearest one that was repeated.", "As the Fermi level rises through the gap, the defect's charge goes from 0 to −1, then −2, then −3. (0/−1) is shallow: no deeper state of its hole was found, and a hydrogen-like model with a calculated band mass of 0.18 free-electron masses binds it by under 0.01 eV. (−1/−2) is shallow: no deeper state of its hole was found, and a hydrogen-like model with a calculated band mass of 0.18 free-electron masses binds it by under 0.01 eV. (−2/−3) is shallow: no deeper state of its hole was found, and a hydrogen-like model with a calculated band mass of 0.18 free-electron masses binds it by under 0.01 eV. No positive state was found to be stable in the gap (though the crossing (+1/−3) lies only 0.15 eV inside the valence band).", "Counting from the valence-band top, the study from r²SCAN+rVV10's energies, in the same gap, has (0/−1) shallow, under 0.01 eV from the valence-band top by a hydrogen-like model; (−1/−2) shallow, under 0.01 eV from the valence-band top by a hydrogen-like model; (−2/−3) shallow, under 0.01 eV from the valence-band top by a hydrogen-like model.", "At a charge of −3, it has 6 Ge at 2.24 to 3.33 Å, where Te had 6 Ge at 2.81 to 3.24 Å, and 2 Ge atoms have moved 0.7 to 0.9 Å towards the defect's site.", "At a charge of −1 it can rearrange, but the best such structure that was found misses being stable by 0.10 eV where it comes nearest: it has 5 Ge at 2.23 to 2.33 Å, where Te had 6 Ge at 2.81 to 3.24 Å (of which 1 Ge is now 4.16 Å away), and lies 1.0 Å off the site, and 4 Ge atoms have moved 0.8 Å towards the defect's site.", "The defect's own relaxation in HSE06 gained 0.04 eV at +1, 0.02 eV at 0, 0.02 eV at −1, 0.01 eV at −2 and 0.01 eV at −3.", "A shallow level's depth isn't the hybrid's own, since the model takes the mass and permittivity that the study in r²SCAN used."], "on DD-RSH-CAM": ["Our DFT code then relaxed the perfect cell and seven of the defect's structures in DD-RSH-CAM, on the same lattice but without dispersion forces. The perfect cell's atoms moved by up to 0.01 Å, which gained 0.01 eV, and the defect's structures were given the same moves beforehand. The valence-band top and the gap of 0.54 eV are DD-RSH-CAM's by our DFT code for the crystal's own cell, whose atoms were relaxed likewise, but on a k-mesh and with its symmetry kept. That narrowed the gap by 0.01 eV. DD-RSH-CAM's share of exact exchange falls from 100% at short range to 3% at long range, which is the inverse of the crystal's electronic permittivity, and is half way between at 0.4 Å.", "At each structure's end our DFT code searched for a lower electronic state, with the net spin free. The atoms were held in that search, so it can miss a state that is lower only once they have moved. For the states that count it found none more than 0.03 eV lower.", "With r²SCAN+rVV10, VASP also relaxed the states that are stable or nearly so in a larger supercell, of 100 atoms whose images lie 14.0 Å apart, and corrected them likewise. That changed their energies by −0.15 eV at −1, −0.22 eV at −2 and −0.08 eV at −3. In that cell they and the perfect crystal were last relaxed with four k-points in place of one, which by itself changed their energies by up to 0.09 eV, except that a state with a trapped or a widely spread carrier kept one, and takes that change from a state without it. One k-point had distorted the perfect crystal there, by 0.05 Å (root mean square), which the four undid. The first supercell keeps such a distortion, of 0.03 Å in r²SCAN+rVV10, so its structures are less sure. DD-RSH-CAM wasn't run in that cell, and its energies at those charges are given the same changes. Any other charge takes the change of the nearest one that was repeated.", "As the Fermi level rises through the gap, the defect's charge goes from 0 to −1, then −2, then −3. (0/−1) is shallow: no deeper state of its hole was found, and a hydrogen-like model with a calculated band mass of 0.18 free-electron masses binds it by under 0.01 eV. (−1/−2) is shallow: no deeper state of its hole was found, and a hydrogen-like model with a calculated band mass of 0.18 free-electron masses binds it by under 0.01 eV. (−2/−3) is shallow: no deeper state of its hole was found, and a hydrogen-like model with a calculated band mass of 0.18 free-electron masses binds it by under 0.01 eV. No positive state was found to be stable in the gap (though the crossing (+1/−3) lies only 0.28 eV inside the valence band).", "Counting from the valence-band top, the study from r²SCAN+rVV10's energies, in HSE06's gap of 0.7 eV, has (0/−1) shallow, under 0.01 eV from the valence-band top by a hydrogen-like model; (−1/−2) shallow, under 0.01 eV from the valence-band top by a hydrogen-like model; (−2/−3) shallow, under 0.01 eV from the valence-band top by a hydrogen-like model.", "At a charge of −3, it has 6 Ge at 2.23 to 3.31 Å, where Te had 6 Ge at 2.82 to 3.22 Å, and 2 Ge atoms have moved 0.7 to 0.9 Å towards the defect's site.", "At a charge of −1 it can rearrange, but the best such structure that was found misses being stable by 0.29 eV where it comes nearest: it has 5 Ge at 2.22 to 2.32 Å, where Te had 6 Ge at 2.82 to 3.22 Å (of which 1 Ge is now 4.12 Å away), and lies 0.9 Å off the site, and 4 Ge atoms have moved 0.8 Å towards the defect's site.", "The defect's own relaxation in DD-RSH-CAM gained 0.01 eV at +1, 0.01 eV at 0, 0.01 eV at −1, 0.01 eV at −2 and 0.01 eV at −3.", "A shallow level's depth isn't the hybrid's own, since the model takes the mass and permittivity that the study in r²SCAN used."]}, "run_times": ["HSE06 single point, with a search for lower states, in our DFT code (50 atoms): 12 s on one H200.", "HSE06 relaxation, with a search for lower states, in our DFT code, 8 runs (50 atoms): 12 to 25 s each on one H200.", "HSE06 band edges of the host in our DFT code (2 atoms): 6 s on 16 vCPUs (AMD EPYC).", "HSE06 relaxation of the host's own cell in our DFT code (2 atoms): 12 s on 8 vCPUs (AMD EPYC).", "HSE06 band edges of the host in our DFT code (2 atoms): 37 s on 8 vCPUs (Intel Xeon).", "DD-RSH-CAM single point, with a search for lower states, in our DFT code (50 atoms): 15 s on one H200.", "DD-RSH-CAM relaxation, with a search for lower states, in our DFT code, 8 runs (50 atoms): 16 to 26 s each on one H200.", "DD-RSH-CAM band edges of the host in our DFT code (2 atoms): 9 s on 16 vCPUs (AMD EPYC).", "DD-RSH-CAM relaxation of the host's own cell in our DFT code (2 atoms): 9 s on 8 vCPUs (AMD EPYC).", "DD-RSH-CAM band edges of the host in our DFT code (2 atoms): 42 s on 8 vCPUs (Intel Xeon).", "HSE06 single point of a reference in our DFT code, 2 runs (3 to 12 atoms): 18 to 22 s each on 8 vCPUs (AMD EPYC).", "r²SCAN+rVV10 single point, with a search for lower states, in our DFT code, 2 runs (50 atoms): 41 to 67 s each on 8 vCPUs (AMD EPYC, Intel Xeon).", "r²SCAN+rVV10 single point of a reference in our DFT code, 2 runs (3 to 12 atoms): 3 to 9 s each on 8 vCPUs (AMD EPYC, Intel Xeon)."]}